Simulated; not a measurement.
{"formula": "FeCr2S4", "space_group": "Fd-3m", "property": "the elastic constants, and the bulk, shear and Young's moduli, in a hybrid", "method": {"name": "small strains in a hybrid, starting from the crystal as relaxed in r²SCANh", "program": "dft", "run_in": "r²SCANh", "as_run": ["The DFT code strained the relaxed crystal in r²SCANh. Its stresses aren't corrected for its coarse k-mesh, since we make no such correction for a magnetic insulator."], "in_general": "The crystal is strained slightly along each independent direction, in the hybrid that relaxed it and its own magnetic order. Each cell's atoms are relaxed on a coarse k-mesh, and r²SCAN's change of stress on a fine one corrects for that, except in a magnetic or correlated insulator, or where a strain nearly closes r²SCAN's gap. The moduli are Hill's means at 0 K. The DFT code relaxes the crystal and each strained cell's atoms, and gives the stresses. Our own scripts combine them and fit the constants."}, "notes": ["The DFT code strained the relaxed crystal in r²SCANh. Its stresses aren't corrected for its coarse k-mesh, since we make no such correction for a magnetic insulator."], "values": {"bulk_modulus_in_GPa": 93, "shear_modulus_in_GPa": 42, "Young's_modulus_in_GPa": 109}, "structure": {"origin_choice": 2, "cell": {"a": 10.015}, "sites": [["Fe", "8a", 0.125, 0.125, 0.125], ["Cr", "16d", 0.5, 0.5, 0.5], ["S", "32e", 0.2598, 0.2598, 0.2598]], "relaxed_in": "r²SCANh", "starting_structure": "a measured one from the Crystallography Open Database"}, "notes_on_the_results": {"notes": ["Elastic constants in GPa (atoms relaxed under strains of about 1%, averaged over magnetic domains): C₁₁ = 135, C₁₂ = 72.0, C₄₄ = 50.4.", "A polycrystal, by Hill's mean: bulk modulus 93.1 GPa, shear modulus 41.8 GPa, Young's modulus 109 GPa, Poisson's ratio 0.30."]}, "run_times": {"this_calculation": ["r²SCANh relaxation in a fixed cell for the elastic constants, 5 runs (14 atoms, 3×3×3 k-mesh, spin-polarised): from 6.0 min (7 steps) to 18 min (5 steps) on 16 vCPUs, summing to 57 min."]}}